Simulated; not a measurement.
{"material": "amorphous SiO₂/largely crystalline HfO₂ with an oxide layer of 75% Ga and 25% Tl", "family": "dipole layers between amorphous silica and largely crystalline hafnia", "design": {"dopant": "Tl", "codopant": "Ga", "share": 75}, "added_cations_1e14_per_cm2": {"Ga": 5.44, "Tl": 1.81}, "method": "Learned potentials made this structure. NEP89 quenched the two films, and PET-MAD relaxed them, and then, with every mass set to 25 u, melted the middle of the stack at 5000 K, held it at 3200 K for 4.5 ps, cooled it to 1400 K in 9 ps and then to 100 K, and relaxed it. r²SCAN at 500 eV (PAW, Γ point, dipole correction) then relaxed it for up to 12 steps, towards 0.12 eV/Å. Atoms tagged 0 stayed where the potentials put them, and those tagged 2 moved as one body. The undoped stacks' and crystalline oxides' values were calculated beforehand in the DFT code, with the same PAW files. A threshold shift is the vacuum step of a blank, which is the same stack with a layer of HfO₂, less this stack's.", "check_against_measurements": "This method missed its check: for six elements, differences between mean shifts were 0.32 V off, where 0.25 was allowed and predicting no change gives 0.44. That supports a large change's direction, and not its size. The other quantities are unchecked. No measured shift was compared for Ga. No measured shift was compared for Tl.", "limits": "There is no silicon channel, gate metal or fixed charge, and the layer was put at the interface by hand. The potentials have no explicit long-range electrostatics. PET-MAD's energies favour large dipoles more than r²SCAN's do, so it probably exaggerates differences between layers. The slab's free faces can set its gap. The melt's height is fixed by an assumed volume for each oxide, which the added thickness mostly repeats.", "note": "This is one small glass. Its step scatters from glass to glass by 0.6 to 1.2 V, depending on the layer, so only the mean of many is a prediction. A state's shares are as the DFT code divides it among the atoms, and another division would give other shares.", "zero_of_the_shifts": "The blank only adds HfO₂ to HfO₂, which should shift nothing, yet its vacuum step lies 0.26 ± 0.05 V from that of the stack with no layer, for an unknown cause. So the zero of these shifts is unsure by about that much, and those from the blank were mostly more negative than the measured ones.", "threshold_shift_of_all_cells_V": {"mean": -0.435, "standard_error": 0.077, "cells": 125, "mean_from_the_stack_with_no_layer": -0.174}, "r2SCAN": {"vacuum_step_hafnia_less_silica_eV": -1.959, "slab_gap_eV": 4.104, "highest_filled_state_shares": {"Si": 0.02, "O": 0.83, "Hf": 0.01, "Ga": 0.02, "Tl": 0.12}, "lowest_empty_state_shares": {"Si": 0.01, "O": 0.52, "Hf": 0.16, "Ga": 0.29, "Tl": 0.03}, "threshold_shift_V": 0.486, "largest_force_left_eV_per_angstrom": 0.107, "dopants": {"Ga": {"effective_coordination_number": 3.88, "oxygen_bond_angstrom": 1.855, "share_of_its_oxygens_on_Si": 0.45, "share_of_its_oxygens_on_Hf": 0.55}, "Tl": {"effective_coordination_number": 4.97, "oxygen_bond_angstrom": 2.815, "share_of_its_oxygens_on_Si": 0.67, "share_of_its_oxygens_on_Hf": 0.42}}, "Si_O_Si_bridges": 42, "oxygens_on_one_Si": 12, "O_O_bonds": 0}, "structure_from_the_learned_potentials": {"cell_angstrom": [10.5, 10.5, 29.0], "elements": "Si Si O O O O O Si O O Si O O O Si O O O Si O O Si Si O O O O Si O O O O Si O Si O Si O Si O O O O O Si O Si Si Si O O Si Si O O O O O O Si O O O O O Si O Si Si O Si O O O O Hf O Hf Hf Hf O O O O O O Hf Hf Hf O O O Hf Hf Hf O O O O O Hf O O O O Hf Hf O O Hf O Hf O O O Hf Hf O O O Hf Hf O O Hf O Hf Hf O Hf O Hf O O O O O O O O O O O O O O O O Ga Tl Tl O Ga O Ga O O Ga Ga O O Ga", "tags": "000111010100000011001001000110110001111011011111100000000101101100010110222122122112112112122112112122221111222212121212121111222122111111112222111111111111111111", "positions_angstrom": [[7.484, 8.54, 6.415], [7.099, 0.85, 6.403], [1.597, 6.34, 6.072], [2.021, 8.649, 12.893], [5.064, 4.505, 12.112], [7.945, 10.42, 11.616], [4.735, 9.194, 9.081], [2.224, 7.756, 11.558], [6.748, 2.186, 5.537], [0.819, 0.912, 11.305], [2.865, 2.581, 6.54], [6.34, 3.605, 7.647], [8.898, 7.745, 6.461], [1.711, 3.65, 6.103], [1.023, 4.974, 6.714], [5.766, 0.5, 7.303], [9.695, 2.908, 15.39], [7.638, 4.479, 12.32], [5.43, 6.338, 6.178], [4.28, 2.982, 5.899], [6.537, 2.347, 11.412], [6.027, 9.98, 8.553], [9.657, 0.68, 8.233], [9.662, 2.941, 11.541], [5.428, 6.012, 7.793], [2.886, 7.628, 8.029], [1.308, 4.886, 8.316], [3.561, 5.018, 11.717], [10.022, 9.226, 12.166], [9.919, 5.189, 6.522], [6.55, 0.479, 9.657], [9.859, 4.823, 13.454], [6.574, 5.019, 8.43], [10.076, 2.051, 9.028], [5.82, 3.424, 6.106], [0.899, 7.043, 10.949], [6.589, 0.729, 11.231], [2.666, 4.463, 12.966], [9.938, 4.506, 15.075], [6.456, 7.503, 5.748], [1.468, 3.154, 10.29], [9.532, 5.397, 10.73], [7.07, 8.876, 7.963], [0.93, 5.023, 15.49], [6.412, 3.956, 11.411], [6.506, 4.688, 9.98], [9.234, 4.43, 12.003], [2.252, 0.337, 15.036], [9.057, 9.458, 10.897], [3.097, 2.569, 8.139], [2.08, 8.963, 5.943], [1.762, 10.338, 6.773], [2.645, 7.499, 6.424], [8.332, 1.097, 7.423], [2.472, 10.2, 8.217], [7.482, 9.965, 5.603], [10.321, 6.966, 8.473], [2.621, 8.842, 10.438], [4.007, 6.961, 5.735], [10.024, 6.829, 10.122], [0.7, 0.12, 14.491], [2.395, 1.121, 6.019], [9.478, 10.098, 9.446], [3.393, 4.59, 10.126], [0.201, 0.15, 7.103], [9.241, 6.435, 7.351], [7.943, 5.784, 8.043], [0.222, 2.188, 10.553], [3.154, 8.936, 8.951], [8.814, 7.884, 10.477], [2.342, 3.806, 9.129], [5.884, 4.93, 5.45], [5.643, 4.194, 21.533], [5.645, 7.695, 21.526], [8.171, 0.701, 21.727], [2.706, 9.416, 18.082], [8.168, 7.699, 21.724], [4.387, 0.694, 23.11], [0.312, 7.811, 19.431], [9.636, 4.197, 23.122], [2.917, 7.691, 21.717], [9.552, 9.574, 19.612], [1.598, 9.47, 19.852], [0.396, 0.707, 21.529], [3.385, 6.542, 15.403], [0.921, 5.966, 19.971], [4.388, 4.192, 23.116], [5.205, 0.749, 19.239], [8.135, 9.394, 18.205], [5.676, 2.446, 23.49], [6.608, 4.413, 17.681], [0.392, 4.194, 21.539], [9.637, 7.698, 23.111], [8.023, 5.896, 17.688], [0.447, 4.015, 19.475], [3.237, 2.44, 23.545], [2.776, 9.535, 15.891], [0.794, 10.348, 17.579], [0.428, 9.449, 23.473], [0.552, 2.426, 17.818], [1.805, 9.445, 22.006], [0.394, 7.693, 21.529], [2.921, 0.697, 21.72], [3.238, 9.442, 23.531], [9.127, 4.42, 18.578], [2.669, 2.662, 17.638], [3.016, 6.038, 17.449], [6.764, 2.447, 19.777], [8.487, 5.952, 23.544], [9.64, 0.698, 23.114], [5.647, 0.704, 21.531], [1.801, 2.444, 22.019], [4.35, 5.914, 18.982], [5.676, 9.445, 23.478], [3.525, 0.76, 17.983], [7.053, 5.947, 22.016], [10.269, 1.218, 16.325], [8.168, 4.198, 21.736], [2.043, 4.501, 18.299], [3.238, 5.947, 23.542], [5.59, 4.305, 19.376], [7.055, 9.449, 22.014], [1.736, 2.341, 19.901], [8.48, 9.979, 16.129], [0.202, 0.816, 19.413], [5.48, 9.227, 14.895], [4.385, 7.692, 23.106], [1.8, 5.942, 22.018], [8.489, 9.448, 23.542], [5.53, 7.747, 19.271], [0.427, 5.949, 23.49], [7.052, 2.448, 22.021], [6.328, 0.172, 17.676], [6.852, 7.708, 17.722], [6.835, 9.377, 19.826], [9.285, 7.484, 18.177], [6.849, 6.024, 19.827], [3.391, 6.641, 11.763], [1.7, 7.519, 17.935], [3.436, 4.108, 16.263], [8.489, 2.447, 23.55], [5.676, 5.946, 23.482], [0.428, 2.444, 23.493], [2.917, 4.193, 21.733], [1.97, 1.665, 15.925], [9.637, 2.421, 20.109], [8.902, 1.114, 17.993], [4.184, 7.957, 17.459], [8.338, 2.694, 18.855], [9.808, 8.016, 14.48], [6.1, 3.763, 15.046], [5.366, 0.062, 12.006], [2.597, 4.873, 14.72], [4.282, 9.415, 19.518], [0.989, 10.188, 12.604], [8.817, 5.409, 15.9], [4.373, 2.781, 18.919], [4.987, 0.232, 13.724], [6.706, 10.458, 15.847], [6.129, 1.268, 14.746], [3.213, 0.602, 13.797], [4.118, 8.229, 15.576]]}, "structure_after_r2SCAN": {"cell_angstrom": [10.5, 10.5, 29.0], "elements": "Si Si O O O O O Si O O Si O O O Si O O O Si O O Si Si O O O O Si O O O O Si O Si O Si O Si O O O O O Si O Si Si Si O O Si Si O O O O O O Si O O O O O Si O Si Si O Si O O O O Hf O Hf Hf Hf O O O O O O Hf Hf Hf O O O Hf Hf Hf O O O O O Hf O O O O Hf Hf O O Hf O Hf O O O Hf Hf O O O Hf Hf O O Hf O Hf Hf O Hf O Hf O O O O O O O O O O O O O O O O Ga Tl Tl O Ga O Ga O O Ga Ga O O Ga", "tags": "000111010100000011001001000110110001111011011111100000000101101100010110222122122112112112122112112122221111222212121212121111222122111111112222111111111111111111", "positions_angstrom": [[7.484, 8.54, 6.415], [7.099, 0.85, 6.403], [1.597, 6.34, 6.072], [2.035, 8.58, 12.872], [5.069, 4.459, 12.079], [7.935, 10.373, 11.622], [4.735, 9.194, 9.081], [2.225, 7.694, 11.528], [6.748, 2.186, 5.537], [0.918, 0.917, 11.173], [2.865, 2.581, 6.54], [6.34, 3.605, 7.647], [8.898, 7.745, 6.461], [1.711, 3.65, 6.103], [1.023, 4.974, 6.714], [5.766, 0.5, 7.303], [9.634, 3.046, 15.12], [7.662, 4.452, 12.277], [5.43, 6.338, 6.178], [4.28, 2.982, 5.899], [6.567, 2.328, 11.371], [6.027, 9.98, 8.553], [9.657, 0.68, 8.233], [9.694, 2.918, 11.529], [5.428, 6.012, 7.793], [2.886, 7.628, 8.029], [1.308, 4.886, 8.316], [3.586, 4.99, 11.624], [10.107, 9.27, 12.088], [9.919, 5.189, 6.522], [6.655, 0.48, 9.596], [9.931, 4.969, 13.258], [6.574, 5.019, 8.43], [10.076, 2.051, 9.028], [5.82, 3.424, 6.106], [0.897, 6.964, 10.955], [6.618, 0.715, 11.165], [2.624, 4.415, 12.806], [9.922, 4.639, 14.867], [6.456, 7.503, 5.748], [1.471, 3.218, 10.281], [9.5, 5.349, 10.594], [7.07, 8.876, 7.963], [0.91, 5.12, 15.339], [6.428, 3.932, 11.377], [6.504, 4.702, 9.976], [9.246, 4.427, 11.895], [2.192, 0.484, 14.789], [9.071, 9.449, 10.878], [3.097, 2.569, 8.139], [2.08, 8.963, 5.943], [1.762, 10.338, 6.773], [2.645, 7.499, 6.424], [8.332, 1.097, 7.423], [2.472, 10.2, 8.217], [7.482, 9.965, 5.603], [10.321, 6.966, 8.473], [2.581, 8.813, 10.425], [4.007, 6.961, 5.735], [10.023, 6.808, 10.102], [0.639, 0.218, 14.302], [2.395, 1.121, 6.019], [9.471, 10.086, 9.428], [3.452, 4.585, 10.039], [0.201, 0.15, 7.103], [9.241, 6.435, 7.351], [7.943, 5.784, 8.043], [0.26, 2.205, 10.519], [3.154, 8.936, 8.951], [8.832, 7.866, 10.495], [2.354, 3.81, 9.099], [5.884, 4.93, 5.45], [5.604, 4.342, 21.184], [5.607, 7.843, 21.177], [8.132, 0.849, 21.378], [2.682, 9.562, 17.778], [8.129, 7.847, 21.375], [4.348, 0.842, 22.761], [0.253, 7.964, 19.086], [9.598, 4.345, 22.773], [2.878, 7.839, 21.368], [9.504, 9.728, 19.261], [1.548, 9.62, 19.518], [0.357, 0.855, 21.18], [3.283, 6.646, 15.123], [0.846, 6.116, 19.619], [4.349, 4.34, 22.766], [5.175, 0.887, 18.917], [8.082, 9.525, 17.864], [5.638, 2.594, 23.141], [6.524, 4.584, 17.344], [0.353, 4.342, 21.19], [9.598, 7.846, 22.762], [7.946, 6.048, 17.381], [0.382, 4.164, 19.128], [3.198, 2.588, 23.196], [2.77, 9.696, 15.617], [0.781, 10.521, 17.255], [0.389, 9.597, 23.124], [0.504, 2.582, 17.494], [1.766, 9.593, 21.657], [0.356, 7.841, 21.179], [2.882, 0.845, 21.37], [3.199, 9.59, 23.182], [9.056, 4.566, 18.26], [2.628, 2.789, 17.373], [2.937, 6.173, 17.169], [6.734, 2.599, 19.434], [8.448, 6.1, 23.194], [9.601, 0.846, 22.764], [5.608, 0.852, 21.182], [1.762, 2.592, 21.67], [4.292, 6.068, 18.7], [5.637, 9.593, 23.128], [3.503, 0.9, 17.674], [7.014, 6.095, 21.666], [10.206, 1.343, 16.005], [8.129, 4.346, 21.387], [2.037, 4.631, 18.05], [3.199, 6.095, 23.192], [5.524, 4.455, 19.045], [7.016, 9.597, 21.665], [1.696, 2.479, 19.558], [8.399, 10.104, 15.802], [0.159, 0.959, 19.08], [5.394, 9.314, 14.595], [4.346, 7.84, 22.756], [1.761, 6.09, 21.669], [8.45, 9.596, 23.193], [5.474, 7.891, 18.934], [0.388, 6.097, 23.14], [7.014, 2.596, 21.672], [6.278, 0.308, 17.348], [6.785, 7.852, 17.382], [6.791, 9.526, 19.486], [9.22, 7.623, 17.858], [6.816, 6.169, 19.482], [3.427, 6.614, 11.703], [1.642, 7.683, 17.61], [3.441, 4.236, 16.036], [8.45, 2.595, 23.2], [5.637, 6.094, 23.133], [0.39, 2.592, 23.143], [2.878, 4.341, 21.384], [1.972, 1.846, 15.612], [9.589, 2.561, 19.788], [8.86, 1.25, 17.658], [4.131, 8.075, 17.144], [8.307, 2.824, 18.518], [9.994, 8.092, 14.396], [6.05, 3.864, 14.844], [5.312, 0.051, 11.785], [2.552, 4.94, 14.518], [4.241, 9.552, 19.202], [1.127, 10.192, 12.444], [8.78, 5.552, 15.621], [4.335, 2.912, 18.646], [4.839, 0.3, 13.462], [6.623, 10.562, 15.519], [5.933, 1.376, 14.484], [3.042, 0.634, 13.434], [4.03, 8.316, 15.254]]}, "run_times": ["melt and quench of 2 cells with the learned potential PET-MAD, 64 runs (162 atoms): 3,101 to 7,456 s each on 4 vCPUs (AMD EPYC, Intel Xeon).", "r²SCAN relaxation, 126 runs (162 atoms): 112 to 1,014 s each on 16 vCPUs (AMD EPYC, Intel Xeon).", "HSE06 single point, 4 runs (162 atoms): 435 to 557 s each on 16 vCPUs (AMD EPYC)."]}